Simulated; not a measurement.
{"formula": "Zn4V2O9", "space_group": "P-3c1", "property": "large polarons", "method": {"name": "r²SCAN, by Fröhlich's model and Feynman's solution of it, from the band masses, the Born charges and the vibrations at Γ", "program": "dft", "known_error": "In our tests on six simple semiconductors and halides, the electrons' coupling lay within 20% of the value that follows from measurements in five (listed by Devreese, arXiv:cond-mat/0004497) and was half of it in CuCl (whose measured phonon we took from memory), and holes, edges of d or f bands and compounds of Pb, Bi or Po weren't tested."}, "notes": ["Masses are in electron masses, at the polar phonons' energy from each band edge, and α is the Fröhlich coupling. The model leaves out short-range forces, which can trap a carrier whatever its α.", "Here k is in the reciprocal vectors of the cell that is given.", "The remaining notes are on the crystal's structure and ground state.", "The gap in r²SCAN is typically 20 to 30% too narrow, by our tests."], "caution": "The crystal's structure or ground state is in some doubt; see the notes after the results.", "values": {"electron_frohlich_coupling": 2.39, "electron_polaron_binding_meV": 154, "electron_polaron_mass_m_e": 2.7, "hole_frohlich_coupling": null, "hole_polaron_binding_meV": null, "hole_polaron_mass_m_e": null, "mean_longitudinal_polar_phonon_meV": 63}, "structure": {"cell": {"a": 5.062, "c": 13.608}, "sites": [["Zn", "4d", "1/3", "2/3", 0.0181], ["Zn", "4d", "1/3", "2/3", 0.2943], ["V", "4c", 0, 0, 0.1413], ["O", "6f", 0.2783, 0, 0.25], ["O", "12g", 0.0206, 0.3244, 0.914]], "relaxed_in": "r²SCAN", "starting_structure": "a calculated one from the Alexandria database"}, "ground_state": {"method": "r²SCAN", "program": "dft", "energy_above_hull_meV_per_atom": 62, "magnetic_order": "none"}, "notes_on_the_results": {"notes": ["ε∞ is 6.13 and ε₀ is 28.3, and 1/ε∞ − 1/ε₀, as a mean over directions, is 0.128. The longitudinal polar modes that screen most lie between 26 and 96 meV. One mean stands for them only roughly.", "Electrons, at Γ: the conductivity mass is 1.6, and α uses ⟨√m⟩² = 1.4. Summed over the polar modes, α is 2.39, and with a mean phonon of 62 meV the length √(ħ/2mω) is 6.5 Å. The polaron is bound by 154 meV, and its mass is 2.7. By direction and band, the masses run from about 1.1 to 3.4 or more, so one mass stands for them only roughly. Another valley at a point near k = (0.28, 0.28, 0), 0.14 eV further from the gap, is left out.", "Holes, at Γ: by our interpolation, one of their bands is flat, or curves the other way, in some direction, so no mass is given, and the model isn't applied.", "Each band within 0.12 eV of an edge is calculated out to 0.4 Å⁻¹ from it, and interpolated smoothly between the calculated directions. The conductivity mass is from the carriers' mean squared speed in those bands, by Boltzmann's weights. Their kT is set to two fifths of the phonons' energy, so that a parabolic band's current would be carried at that energy.", "For the coupling and the range of masses, a band is taken as a parabola in each direction, which understates α and the polaron's mass where it flattens further out. Where it doesn't reach the phonons' energy, the parabola is fitted where it comes nearest to that, and is rough. In the coupling, a split-off band counts by its Boltzmann factor at 300 K, or is left out if it's over 0.04 eV away and flat in some direction. A polaron's mass is the conductivity mass times the factor that Feynman's whole solution gives for the ellipsoid that best fits its band.", "The remaining notes are on the crystal's structure and ground state.", "Another structure of this formula, a measured one (COD 2002364) in space group P2_1, lies 54 meV per atom below the crystal."]}, "run_times": {"this_property": ["r²SCAN DFPT Γ-point phonons, permittivity and Born charges with their ground state (30 atoms, 54 k-points, further k-points of its own for the field's response): 2.4 min on 16 vCPUs (Intel Xeon).", "r²SCAN single point with band energies, 3 runs (30 atoms, 36 k-points): from 8 s (bands at 25 k-points) to 13 s (bands at 56 k-points) on 16 vCPUs (Intel Xeon), summing to 32 s.", "r²SCAN single point with band energies, 4 runs (30 atoms, 36 k-points): from 16 s to 24 s (both of those: bands at 11 k-points) on 4 vCPUs (Intel Xeon), summing to 84 s.", "r²SCAN single point with band energies (30 atoms, 36 k-points, bands at 169 k-points): 80 s on 4 vCPUs (Intel Xeon).", "Together these used 58 vCPU-minutes."]}}